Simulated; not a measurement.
{"material": "amorphous Si₆₄Al₃₆ oxynitride with 52% N", "family": "silicate glasses and oxynitrides", "design": {"base": "Si", "second": "Al", "second_percent": 36, "third": null, "third_percent": 0, "fourth": null, "fourth_percent": 0, "nitrogen": 52}, "nominal_atomic_percent": {"Al": 14.73, "N": 30.73, "O": 28.36, "Si": 26.18}, "method": "The learned potential PET-MAD-S 1.6 cooled 6 melts of about 100 atoms (starting temperature 3700 to 4100 K) at 82 to 91 K/ps, with its pressure corrected to DFT's, to 45% of their starting temperature, and then to 300 K in a few ps. r²SCAN+rVV10 then relaxed each glass's atoms and volume at 0 K. Springs kept the hot anions from pairing. So fast a quench leaves more disorder than a real glass has, and the composition may really crystallise or unmix. VASP then calculated the cells in r²SCAN+rVV10 at one k-point, without spin. A cell counts as relaxed if no force is over 0.15 eV/Å. A learned potential proposes how the ions follow a strain or a field, and directions in which it slides are pinned. That can leave one cell's modulus a fifth too high. The moduli are Voigt's averages, an upper bound. Neighbours are counted within 1.32 times the cation's usual distance to its three nearest anions, and their means are over the cations. The mean bond length averages each kind of bond's median. The formation energy is from the elements' crystals and molecules, whose runs had their own cutoff and k-meshes, with no correction. The electrons' responses are plain r²SCAN's. The spectrum is of independent electrons on a finer mesh, with the empty bands raised by HSE06's shift. Tauc's line is fitted where α is 30,000 to 200,000 per cm, and no gap is given where it ends well below the cells' lowest transitions. The index is at 633 nm, from ε∞ in a finite field, with that spectrum's dispersion.", "check_against_measurements": {"summary": "Against measurements on dense films and bulk glasses of oxides and oxynitrides, this method's mean error, and its root-mean-square error in a change, were: density 1% low and 5% (45 cases); Young's modulus 18% low and 21% (29 cases); index 1% high and 3% (34 cases); dielectric constant κ 3% low and 37% (76 cases); Tauc gap 13% low and 23% (31 cases, and 1 with no value). Over amorphous materials of all sorts, they were 1% high and 2% for 50 bond lengths, and 1% high and 13% for 53 coordination numbers. No formation energy or thermal conductivity was compared.", "properties": {"density": {"bar": "met", "least_change_taken_as_resolved": "12%"}, "Young's modulus": {"bar": "missed, with an error in a change of 21% (23% among films), against a bar of 11% and 64% for predicting no change", "least_change_taken_as_resolved": "26%"}, "refractive index": {"bar": "missed, with an error in a change of 4.1% among films, against a bar of 3.5% and 19% for predicting no change", "least_change_taken_as_resolved": "7%"}, "dielectric constant κ": {"bar": "missed, with an error in a change of 37% (45% among films), against a bar of 15% and 90% for predicting no change", "least_change_taken_as_resolved": "45%"}, "Tauc gap": {"bar": "missed, with an error in a change of 23%, against a bar of 9% and 39% for predicting no change", "least_change_taken_as_resolved": "26%"}, "mean bond length": {"bar": "missed, with an error in a change of 2.7% among films, against a bar of 2% and 22% for predicting no change", "least_change_taken_as_resolved": "4%"}, "mean coordination number": {"bar": "missed, with an error in a change of 13% (15% among films), against a bar of 10% and 69% for predicting no change", "least_change_taken_as_resolved": "17%"}}}, "density_g_per_cm3": {"mean": 2.922, "standard_error": 0.031, "cells": 6}, "youngs_modulus_gpa": {"mean": 171.718, "standard_error": 5.939, "cells": 6}, "refractive_index": {"mean": 1.823, "standard_error": 0.011, "cells": 4}, "static_dielectric_constant": {"mean": 7.676, "standard_error": 0.312, "cells": 4}, "tauc_gap_ev": {"mean": 5.031, "standard_error": 0.044, "cells": 4}, "mean_coordination": {"mean": 4.086, "standard_error": 0.028, "cells": 6}, "mean_bond_length_angstrom": {"mean": 1.75, "standard_error": 0.003, "cells": 6}, "formation_energy_ev_per_atom": {"mean": -1.979, "standard_error": 0.004, "cells": 6}, "reuss_lower_bound_on_youngs_modulus_gpa": 159.79, "neighbours": {"Al": {"N": {"number": 2.239, "median_distance_angstrom": 1.875}, "O": {"number": 1.977, "median_distance_angstrom": 1.809}}, "N": {"Al": {"number": 1.071, "median_distance_angstrom": 1.875}, "Si": {"number": 2.125, "median_distance_angstrom": 1.725}}, "O": {"Al": {"number": 1.024, "median_distance_angstrom": 1.809}, "Si": {"number": 1.406, "median_distance_angstrom": 1.645}}, "Si": {"N": {"number": 2.49, "median_distance_angstrom": 1.725}, "O": {"number": 1.522, "median_distance_angstrom": 1.645}}}, "spectrum": {"note": "Near and below the gap it includes the defect states that so fast a quench leaves.", "photon_energy_ev": [4.0, 4.5, 5.0, 5.5, 6.0, 6.5, 7.0, 7.5, 8.0], "epsilon_2": [0.002, 0.019, 0.048, 0.113, 0.307, 0.539, 0.905, 1.38, 1.942]}, "notes_on_the_results": {"remarks": ["HSE06's highest filled and lowest empty levels at Γ, which may be a defect's, lie 4.05, 4.38, 3.72, 4.14 eV apart in the cells. It puts the six levels on each side of the gap 0.95 eV further apart, on average, than r²SCAN does.", "Tauc's line is fitted to the cells' mean r²SCAN spectrum of independent electrons, raised by that much, where α is 30,000 to 200,000 cm⁻¹. α first reaches 10,000 cm⁻¹ at 5.30 eV and 100,000 cm⁻¹ at 6.65 eV.", "The cells' own indices are 1.843, 1.830, 1.827, 1.790, and those cells' mean density is 2.896 g/cm³."]}, "run_times": ["melt and quench on the learned potential PET-MAD-S 1.6 (with VASP's single points, to correct its pressure), 6 runs (98 to 103 atoms): 5,689 to 6,276 s each on 4 vCPUs (AMD EPYC).", "r²SCAN+rVV10 relaxation in VASP, 6 runs (98 to 103 atoms): 192 to 461 s each on 16 vCPUs (AMD EPYC, Intel Xeon).", "r²SCAN response to a field in VASP, 4 runs (98 to 100 atoms): 426 to 1,004 s each on 16 vCPUs (AMD EPYC, Intel Xeon).", "r²SCAN+rVV10 force constants in VASP, 4 runs (98 to 100 atoms): 386 to 587 s each on 16 vCPUs (AMD EPYC).", "r²SCAN+rVV10 elastic constants in VASP, 6 runs (98 to 103 atoms): 488 to 896 s each on 16 vCPUs (AMD EPYC, Intel Xeon).", "HSE06 levels in VASP, 4 runs (98 to 100 atoms): 86 to 127 s each on 16 vCPUs (AMD EPYC, Intel Xeon).", "r²SCAN optical spectrum in VASP, 4 runs (98 to 100 atoms): 301 to 532 s each on 16 vCPUs (AMD EPYC, Intel Xeon)."]}